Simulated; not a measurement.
{"formula": "BaZnGeSe4", "space_group": "Ama2", "property": "piezoelectric response", "method": {"name": "r²SCAN+rVV10, from the Berry phases and stresses of strained cells, the Born charges and the vibrations at Γ, at 0 K, with the response to a field in r²SCAN", "program": "dft", "known_error": "In our tests of r²SCAN on three crystals like wurtzite, d₃₃ was 2 to 20% from the measured one, and a soft crystal's coefficients, or those whose electrons' and atoms' parts largely cancel, can be much further off."}, "notes": ["The coefficients are the independent ones of one domain, in Voigt's notation, with x along a and y in the plane of a and b. e is for a held strain, and d for a free crystal. Both change sign in the inverted crystal.", "The remaining notes are on the crystal's structure and ground state.", "The gap in r²SCAN+rVV10 is typically 20 to 30% too narrow, by our tests."], "values": {"largest_longitudinal_e_C_per_m2": 0.12, "largest_longitudinal_d_pC_per_N": 4.4, "largest_shear_d_pC_per_N": 8.2, "size_of_hydrostatic_d_pC_per_N": 0.0, "largest_longitudinal_g_mV_m_per_N": 55.1, "largest_thickness_coupling_k2_percent": 0.4, "largest_shear_thickness_coupling_k2_percent": 1.2, "largest_clamped_film_e31f_C_per_m2": 0.14, "largest_harvesting_figure_GPa": 0.27, "e_C_per_m2": {"e15": -0.11, "e24": 0.1, "e31": -0.1, "e32": 0.11, "e33": 0.0}, "d_pC_per_N": {"d15": -8.2, "d24": 4.7, "d31": -3.3, "d32": 3.3, "d33": 0.0}, "elastic_constants_GPa": {"C11": 49.9, "C12": 19.7, "C13": 17.5, "C22": 50.9, "C23": 19.1, "C33": 75.9, "C44": 20.6, "C55": 12.9, "C66": 15.2}}, "structure": {"cell": {"a": 11.321, "b": 11.262, "c": 6.266}, "sites": [["Ba", "4a", 0, 0, 0], ["Zn", "4b", 0.25, 0.2455, 0.4927], ["Ge", "4b", 0.25, 0.2602, 0.9944], ["Se", "4b", 0.25, 0.0908, 0.7664], ["Se", "4b", 0.25, 0.4178, 0.7475], ["Se", "8c", 0.0867, 0.2548, 0.2306]], "relaxed_in": "r²SCAN+rVV10", "starting_structure": "a calculated one from the Open Quantum Materials Database"}, "ground_state": {"method": "r²SCAN+rVV10", "program": "dft", "energy_above_hull_meV_per_atom": 0, "magnetic_order": "none"}, "notes_on_the_results": {"notes": ["The longitudinal e is largest in size along (x, y, z) = (0.82, 0.00, 0.57), at −0.12 C/m². Of that, −0.07 comes from the electrons with the atoms held, and −0.05 from the atoms' shifts, to which the vibration at 207 cm⁻¹ (58% Se and 34% Zn, by kinetic energy) gives −0.22.", "A plate's most nearly longitudinal thickness vibration has a coupling k² of up to 0.4%, with the plate's normal along (x, y, z) = (0.85, 0.00, 0.53). Along it, the static permittivity with the cell held is 8.9, and the stiffness against stretching is 49 GPa. A shear thickness vibration's k² is up to 1.2%, with the normal along a. Its motion is along (x, y, z) = (0.00, 0.00, 1.00), with an e of 0.11 C/m² in size and a stiffness at zero field of 12.9 GPa. The static permittivity along that normal is 8.2.", "In a film that its substrate holds in the plane, the transverse coefficient e₃₁,f, which is the charge on its faces for a stretch in the plane, is up to 0.14 C/m² in size, with the film's normal along (x, y, z) = (0.91, 0.17, 0.38). With that normal, e₃₁,f is +0.14 C/m² for a stretch along (x, y, z) = (−0.42, 0.30, 0.86), against +0.06 for one across that. Of the +0.14, +0.05 comes from the electrons with the atoms held, and +0.09 from the atoms' shifts, to which the vibration at 173 cm⁻¹ (58% Se and 40% Zn, by kinetic energy) gives +0.27. The harvesting figure e₃₁,f²/ε is up to 0.27 GPa, with the normal along (x, y, z) = (0.91, 0.19, 0.37), where the film's relative permittivity is 8.6.", "In size, the largest longitudinal d is 4.4 pC/N, along (x, y, z) = (0.82, 0.00, 0.58). The largest voltage coefficient g of a plate with electrodes on its faces, which is d over the free crystal's permittivity, both along its normal, is 55.1 mV m/N, along (x, y, z) = (0.84, 0.00, 0.54). The largest shear coefficient of any cut is 8.2 pC/N in size, with the field along a, and the shear in a plane that contains the field. The hydrostatic coefficient, which is the polarisation that an equal pressure on all sides gives, is 0.0 pC/N in size. For a field along the polar axis, in whichever sense gives the larger result, the least of the three principal strain coefficients is −3.3 pC/N."]}, "run_times": {"this_property": ["r²SCAN+rVV10 finite-difference Γ-point phonons with their ground state (14 atoms, 48 k-points): 2.4 min on 16 vCPUs (AMD EPYC).", "r²SCAN DFPT permittivity and Born charges with their ground state (14 atoms, 48 k-points, further k-points of its own for the field's response): 41 s on 16 vCPUs (AMD EPYC).", "r²SCAN+rVV10 single point with Berry-phase polarisation (14 atoms, 108 k-points): 38 s on 4 vCPUs (AMD EPYC).", "r²SCAN+rVV10 single point with Berry-phase polarisation, 6 runs (14 atoms, 108 k-points): 14 to 24 s each on 16 vCPUs (AMD EPYC), summing to 1.8 min.", "Together these used 80 vCPU-minutes."]}}